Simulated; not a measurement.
{"formula": "TiW(PO4)3", "space_group": "R3c", "property": "band gap and magnetic moments under pressure", "method": {"name": "r²SCAN+U (U = 1.4 eV on Ti and 3 eV on W), from cells of slightly less and more volume with the shape and atoms relaxed, at 0 K", "program": "dft", "known_error": "In our tests of r²SCAN on nine mostly stiff crystals without moments, the gap's dE/d ln V was on average 1.0 eV from the measured one and its dE/dP 7 meV per GPa, though a soft crystal's error per GPa can be many times that, and those tests say nothing of a magnet's slopes."}, "notes": ["The slopes leave out spin–orbit coupling, which can change them.", "The remaining notes are on the crystal's structure and ground state.", "The gap in r²SCAN+U may be too narrow, but a U on Mo or W can also open a gap in a crystal that is really a metal.", "The magnetic orders were compared without spin–orbit coupling, which is strong on W, and can change which is lowest.", "r²SCAN+U can choose the wrong magnetic order, or give one to a crystal that really has none.", "A U can give moments to a compound with one d electron that really has none, as it does the metal SrVO₃, and VO₂, whose ions really pair."], "caution": "Some of these results are doubtful; see the notes after them.", "structure": {"cell": {"a": 8.646, "c": 21.452}, "sites": [["Ti", "6a", 0, 0, 0.0001], ["W", "6a", 0, 0, 0.2197], ["P", "18b", 0.0035, 0.2866, 0.1098], ["O", "18b", 0.0223, 0.1931, 0.0533], ["O", "18b", 0.0278, 0.1967, 0.7716], ["O", "18b", 0.1568, 0.4665, 0.8363], ["O", "18b", 0.1662, 0.4708, 0.1163]], "relaxed_in": "r²SCAN+U (U = 1.4 eV on Ti and 3 eV on W)", "starting_structure": "a calculated one from the Materials Project"}, "values": {"gap_slope_with_pressure_meV_per_GPa": 26.7, "gap_slope_with_log_volume_eV": -1.69, "least_direct_gap_slope_with_log_volume_eV": -1.7, "log_moment_slope_with_log_volume": -0.01, "hydrostatic_bulk_modulus_GPa": 63.4}, "ground_state": {"method": "r²SCAN+U", "program": "dft", "energy_above_hull_meV_per_atom": 7, "band_gap_eV": 1.7, "band_gap_with_spin_orbit_eV": 1.55, "magnetic_order": "antiferromagnetic"}, "notes_on_the_results": {"notes": ["With 2% less and more volume (steps of 0.02 in ln V), and the shape and atoms relaxed, in the same magnetic order, the pressure changes by +1.13 and −1.40 GPa, which is a bulk modulus of 63.4 GPa. Each 1% of volume changes a by −0.02% and c by 1.04%.", "The r²SCAN+U gap changes by +34 meV when squeezed and by −33 meV when stretched, so dE/d ln V is −1.69 eV and dE/dP is 26.7 meV per GPa.", "The gap stays direct, so the least direct gap has nearly the same slope.", "The integral of the spin density's size, which is 0.06 μB per atom, changes by +0.03% when squeezed and by −0.01% when stretched, so d ln m/d ln V is −0.01.", "Its elastic constants didn't settle whether the structure is mechanically stable, and these results are for it with its symmetry kept."]}, "run_times": {"this_property": ["r²SCAN+U relaxation in a fixed cell, 5 runs (34 atoms, 108 k-points, spin-polarised): from 92 s (5 steps) to 2.2 min (7 steps) on 16 vCPUs (AMD EPYC), summing to 9.5 min.", "r²SCAN+U single point with band energies, 3 runs (34 atoms, 108 k-points, bands at 33 k-points, spin-polarised): 44 to 54 s each on 16 vCPUs (AMD EPYC), summing to 2.4 min.", "Together these used 3.2 vCPU-hours."]}}